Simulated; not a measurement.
{"formula": "La2Pd4SbAs3", "space_group": "P-4m2", "property": "Bader charges", "method": {"name": "r²SCAN, with Bader's analysis of the density", "program": "our DFT code", "known_error": "In our tests on over 100 crystals, our DFT code's and VASP's mean charges of an element differed by 0.01 e in the median, and by about 0.3 e at most, in perchlorates, where our DFT code's match a calculation with all the electrons."}, "notes": ["Sites are numbered by element in the order of the structure's list, and are given only where an element's atoms differ by 0.05 e or more.", "A Bader charge is not an oxidation state: in a salt it's usually smaller, and in an alloy it also counts how the atoms share the space.", "Our own script averages the atoms' charges, and gives any maximum of the density on a bond between two like atoms of a non-metal or metalloid to those atoms.", "Electrons between the atoms, as in an electride, count as an atom's unless the density has a maximum there.", "The values leave out spin–orbit coupling."], "values": {"mean_charges_e": {"La": 1.64, "Pd": -0.51, "Sb": 0.09, "As": -0.44}, "charges_of_unlike_sites_e": {"Pd1": -0.4, "Pd2": -0.4, "Pd3": -0.62, "As1": -0.34, "As2": -0.49}, "mean_basin_volumes_Å3": {"La": 22.2, "Pd": 19.4, "Sb": 22.4, "As": 20.3}}, "structure": {"cell": {"a": 4.471, "c": 10.28}, "sites": [["La", "2g", 0, 0.5, 0.236], ["Pd", "1a", 0, 0, 0], ["Pd", "1b", 0.5, 0.5, 0], ["Pd", "2g", 0, 0.5, 0.6335], ["Sb", "1c", 0.5, 0.5, 0.5], ["As", "1d", 0, 0, 0.5], ["As", "2g", 0, 0.5, 0.8732]], "relaxed_in": "r²SCAN", "starting_structure": "a calculated one from the Alexandria database"}, "ground_state": {"method": "r²SCAN", "program": "our DFT code", "energy_above_hull_meV_per_atom": 47, "magnetic_order": "none"}, "run_times": {"this_property": ["Our DFT code, r²SCAN single point with Bader charges (10 atoms, 432 k-points): 50 s on 4 vCPUs (AMD EPYC)."]}}